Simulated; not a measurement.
{"formula": "Sr4N2S", "space_group": "Cmcm", "property": "lattice thermal conductivity", "of": {"temperature_K": 300}, "method": {"name": "the phonons' Boltzmann equation with three-phonon, four-phonon and isotope scattering, and wave-like tunnelling between branches, on forces from r²SCAN", "program": "The DFT code, phono3py 4.13 and FourPhonon 1.3, with our own scripts for the force constants", "known_error": "In our test of r²SCAN near 300 K on 7 crystals with such strongly damped phonons, it was typically a factor of 1.4 from the measured value, and mostly too low."}, "notes": ["The crystal is taken as perfectly ordered, and any mixing of its elements on one kind of site, as in a solid solution, would usually lower the conductivity, and greatly if their masses differ widely.", "The conductivity is a mean over directions, for the perfect lattice as it is at 0 K, whether or not that survives to this temperature.", "The force constants were fitted to the forces in 100 randomly displaced supercells, with Born charges found by perturbation theory with r²SCAN.", "The strongest bonds set the cubic forces' share, which says little of a loosely held atom.", "The carriers' medians are weighted by the heat that each mode carries, and that of the free path needn't be the product of the other two. These medians follow whichever modes still carry the heat, so more scattering can raise them.", "Branches are counted from the lowest at each wavevector.", "The phonons' mesh has 650 wavevectors, and a listed mode's share of the heat is that of all its equivalent wavevectors together. The modes nearest Γ also stand for the longer waves that the mesh misses, so their shares, and those of the lowest frequencies, depend on the mesh.", "Tunnelling between branches is in the conductivity, and is left out of the shares of the heat and of the medians.", "An element's sites are numbered in the order in which the structure lists them.", "Wavevectors q are in the reciprocal axes of the conventional cell."], "caution": "Some of these results are doubtful; see the notes after them.", "structure": {"cell": {"a": 3.93, "b": 12.969, "c": 12.75}, "sites": [["Sr", "4a", 0, 0, 0], ["Sr", "4c", 0, 0.4435, 0.25], ["Sr", "8f", 0, 0.2666, 0.6059], ["N", "8f", 0, 0.3625, 0.0683], ["S", "4c", 0, 0.1082, 0.25]], "relaxed_in": "r²SCAN", "starting_structure": "a calculated one from the Alexandria database"}, "values": {"conductivity_W_per_m_K": 2.1, "conductivity_by_axis_W_per_m_K": {"a": 2.7, "b": 1.7, "c": 2.0}, "isotopically_pure_conductivity_W_per_m_K": 2.1, "conductivity_in_100_nm_grains_W_per_m_K": 1.7, "conductivity_by_axis_within_one_100_nm_grain_W_per_m_K": {"a": 2.4, "b": 1.3, "c": 1.6}, "frequency_below_which_heat_is_carried_in_100_nm_grains_cm-1": {"50%": 68, "90%": 219}, "percent_of_heat_by_the_lowest_three_branches_in_100_nm_grains": 43, "lattice_thermal_diffusivity_mm2_per_s": 1.3, "isochoric_heat_capacity_MJ_per_m3_K": 1.65, "heat_carriers": {"median_free_path_nm": 9.6, "median_speed_km_per_s": 2.3, "median_lifetime_ps": 4.2, "percent_of_heat_capacity_that_carries_half_the_heat": 1.6}, "frequency_below_which_heat_is_carried_cm-1": {"50%": 55, "90%": 172}, "percent_of_heat_by_frequency_cm-1": {"0 to 50": 47, "50 to 100": 30, "100 to 150": 11, "150 to 200": 3, "200 to 250": 4, "250 to 300": 3, "over 300": 3}, "percent_of_heat_by_branch": {"1": 16, "2": 19, "3": 18, "4": 5, "5": 6, "6": 2, "7 to 42": 34}, "modes_that_carry_the_most_heat": [{"branch": 3, "at": "q = (0, 1/5, 0)", "equivalent_wavevectors": 2, "frequency_cm-1": 25, "speed_km_per_s": 4.9, "lifetime_ps": 36, "percent_of_heat": 3.0}, {"branch": 3, "at": "q = (0, 0, 1/5)", "equivalent_wavevectors": 2, "frequency_cm-1": 24, "speed_km_per_s": 4.6, "lifetime_ps": 36, "percent_of_heat": 2.9}, {"branch": 3, "at": "q = (0, 1/5, 1/5)", "equivalent_wavevectors": 4, "frequency_cm-1": 35, "speed_km_per_s": 4.6, "lifetime_ps": 19, "percent_of_heat": 2.6}, {"branch": 2, "at": "q = (1/13, 1/5, 1/5)", "equivalent_wavevectors": 8, "frequency_cm-1": 29, "speed_km_per_s": 2.8, "lifetime_ps": 20, "percent_of_heat": 1.9}, {"branch": 2, "at": "q = (1/13, 1/5, 0)", "equivalent_wavevectors": 4, "frequency_cm-1": 25, "speed_km_per_s": 2.9, "lifetime_ps": 30, "percent_of_heat": 1.9}, {"branch": 1, "at": "q = (0, 1/5, 0)", "equivalent_wavevectors": 2, "frequency_cm-1": 13, "speed_km_per_s": 2.5, "lifetime_ps": 72, "percent_of_heat": 1.7}, {"branch": 1, "at": "q = (0, 0, 1/5)", "equivalent_wavevectors": 2, "frequency_cm-1": 12, "speed_km_per_s": 2.2, "lifetime_ps": 89, "percent_of_heat": 1.7}, {"branch": 2, "at": "q = (0, 1/5, 1/5)", "equivalent_wavevectors": 4, "frequency_cm-1": 19, "speed_km_per_s": 2.5, "lifetime_ps": 40, "percent_of_heat": 1.6}], "heat_capacity_weighted_anharmonic_linewidth_percent_of_frequency": 4.3, "cubic_forces_at_classical_thermal_displacements_percent_of_harmonic": 18, "four_phonon_percent_of_heat_carrying_phonons_scattering": 14, "tunnelling_percent_of_conductivity": 15}, "ground_state": {"method": "r²SCAN", "program": "dft", "energy_above_hull_meV_per_atom": 28, "magnetic_order": "none"}, "notes_on_the_results": {"notes": ["The conductivity would be 16% higher without four-phonon scattering, and 2% lower in the relaxation-time approximation.", "Our own correction for the longest sound waves, which phono3py's mesh samples poorly, gives 9% of the conductivity.", "The grains' walls are taken to scatter every phonon. The conductivity in grains includes 0.32 W/(m K) of tunnelling, which was calculated again with the walls' scattering added to the modes' widths. The values by axis within one grain include tunnelling.", "Tunnelling isn't calculated again for the mean values without four-phonon scattering and with one isotope of each element, but is held at 0.32 W/(m K).", "By the fitted force constants, the lowest optical mode at Γ is 44 cm⁻¹, moving the atoms mostly along b, with 89% of its kinetic energy on Sr (46% on Sr1 and 43% on Sr3); and the lowest mode of the waves that double the cell, at q = (0, 0, 1/2), is 29 cm⁻¹, moving the atoms mostly along a, with 86% of its kinetic energy on Sr (50% on Sr3 and 19% on Sr1). Under 40 cm⁻¹ the fit can be off by tens of cm⁻¹, and can hide a weak instability. A mode can be low because its atoms are heavy, so these shares needn't show which atom is held most loosely.", "At 300 K its phonons are strongly damped. Heat then also shifts their frequencies, which is left out, and can change the value by a third or more.", "A separate calculation of its harmonic spectrum, by frozen waves, found no imaginary mode at its own wavevectors.", "The remaining notes are on the crystal's structure and ground state.", "At its size, the gap in r²SCAN is typically 20 to 40% too narrow, by our tests, and can be under half the real one."]}, "run_times": {"this_property": ["Drawing of randomly displaced supercells: 1 s on 4 vCPUs (AMD EPYC).", "r²SCAN single point, 104 runs: from 6 s (42 atoms, 2×2×2 k-mesh) to 41 s (70 atoms, 10 k-points) on 16 vCPUs, summing to 32 min.", "r²SCAN DFPT permittivity and Born charges with their ground state (14 atoms, 80 k-points, further k-points of its own for the field's response): 79 s on 16 vCPUs (AMD EPYC).", "phono3py and FourPhonon, phonon Boltzmann transport with three-phonon scattering and randomly sampled four-phonon processes, after a fit of force constants to given forces (14 atoms, 650 three-phonon q-points): 3.2 min on 16 vCPUs (Intel Xeon).", "Together these used 9.6 vCPU-hours."]}}